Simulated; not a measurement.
{"formula": "CrPt3", "space_group": "Pm-3m", "property": "surface energy and work function", "of": {"face": "(1 1 0)", "terminations": ["CrPt, with 2 Pt at 1.38 Å beneath it as cut", "2 Pt, with CrPt at 1.38 Å beneath it as cut"]}, "method": {"name": "r²SCAN on a slab", "program": "dft", "known_error": "In our r²SCAN tests on four faces of Fe and Ni, work functions were 0.25 to 1.0 eV too low, and Fe's mean surface energy matched measurement; other magnets' are untested."}, "notes": ["The slab was started in the crystal's magnetic order, and no other was tried at the face.", "The surface stress is rough: in our test on one face of a metal, it went from 0.8 to 1.9 N/m with the mesh and the thickness.", "The moments are sizes, for each element's outermost atoms, however deep those lie. Each is within a sphere whose radius is about 0.4 of its atom's shortest bond, so a change in that bond at the face changes the value by that alone.", "The cut breaks 27.8 Cr–Pt (2.74 to 2.79 Å) and 27.8 Pt–Pt (2.75 to 2.77 Å) bonds per nm², for the two new faces together.", "The slab's two sides differ, so its energy and stress are their means, and any pair of numbers is in the order of the terminations.", "The slab is bare and stoichiometric. A learned potential (PET-OMat) chose its cut and starting positions, from which r²SCAN relaxed it, with its middle held. A reconstruction may have been missed, and no other thickness was tried.", "The values leave out spin–orbit coupling.", "The remaining notes are on the crystal's structure and ground state.", "A non-collinear magnetic order, of which none was calculated, may be lower.", "r²SCAN can give a metal moments that are too large, or that the real one lacks, and can choose the wrong order."], "caution": "The crystal's structure or ground state is in some doubt; see the notes after the results.", "values": {"mean_surface_energy_J_per_m2": 2.18, "work_function_eV": [4.37, 5.03], "mean_tensile_surface_stress_averaged_over_directions_N_per_m": 1.5, "outer_atoms_move_out_from_slab_middle_A": [{"Pt": -0.19, "Cr": -0.11}, {"Pt": -0.07}], "moment_within_spheres_of_topmost_atoms_μB": [{"Cr": 3.38}, {"Cr": 3.1}], "their_moment_within_spheres_in_the_crystal_μB": [{"Cr": 3.14}, {"Cr": 3.14}]}, "structure": {"cell": {"a": 3.9}, "sites": [["Cr", "1a", 0, 0, 0], ["Pt", "3c", 0, 0.5, 0.5]], "relaxed_in": "r²SCAN", "starting_structure": "a measured one from the Crystallography Open Database", "slab": {"atoms": 64, "thickness_A": 11.0, "surface_cell": {"a": 5.5, "b": 15.68, "gamma": 90.0}}}, "ground_state": {"method": "r²SCAN", "program": "dft", "energy_above_hull_meV_per_atom": 0, "magnetic_order": "antiferromagnetic", "kind_of_order_is_decided_in_this_method": false}, "notes_on_the_results": {"notes": ["The remaining notes are on the crystal's structure and ground state.", "Learned potentials relaxed some other structures of this formula and put them higher, and DFT didn't calculate them, so one may still be lower.", "The magnetic order is undecided, since the lowest states are too close to rank with confidence.", "In its magnetic order, a distortion strains the crystal by up to 0.5% and shifts atoms by up to 0.04 Å, which is averaged out in the structure that is given."]}, "run_times": {"this_property": ["The learned potential PET-OMat, first guess at the structure, which DFT may not use (16 atoms): 10 s on 4 vCPUs (Intel Xeon).", "The learned potential PET-OMat, screening and relaxations of candidate slabs, 3 runs (at most 96 atoms): from 24 s (1 face) to 45 s (5 faces) on 16 vCPUs, summing to 97 s.", "r²SCAN relaxation in a fixed cell, 4 runs (spin-polarised, cell with vacuum, 4 steps): from 77 s (16 atoms, 100 k-points) to 83 min (80 atoms, 14 k-points) on 16 vCPUs (AMD EPYC), summing to 1.9 h.", "r²SCAN single point, 2 runs (spin-polarised, cell with vacuum): 11 min (64 atoms, 40 k-points) and 20 min (80 atoms, 30 k-points) on 32 vCPUs (AMD EPYC).", "r²SCAN single point, 5 runs (16 atoms, spin-polarised): from 46 s (196 k-points, cell with vacuum) to 19 min (870 k-points) on 16 vCPUs, summing to 27 min.", "Together these used 55 vCPU-hours.", "These runs were for 4 cuts of its faces together."]}}